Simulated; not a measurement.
{"formula": "Y10Sb3Te3", "space_group": "P-62m", "property": "orbital make-up of the electronic states", "method": {"name": "r²SCAN+rVV10, with Löwdin's projections of the states", "program": "our DFT code", "known_error": "In our tests on 61 crystals, our DFT code and VASP agreed within 0.05 eV on a centre and 1 point on a share nine times in ten, but another choice of orbitals often changes a share by 10 to 60% of itself, and typically moves a centre by 0.1 eV, or by 0.3 for an early metal's d and 0.7 for a metal's p."}, "notes": ["Our DFT code projects the states on free atoms' orbitals, made orthogonal by Löwdin's method, and our own script averages over energy, so counts and shares are approximate.", "A shell's centre is the mean energy of the middle 80% of its filled states, over all its element's atoms, and its marks are the means around their 10% and 90% points. Its count includes its share of the bonds, so a formally empty shell has one too.", "Energies are from the Fermi level, and states are counted down to −17 eV. A shell may have gaps between its marks, so its centre is a mean and needn't be a level. Weight in a distant band can pull a mark far out, and the centre too.", "Densities of states are of both spins, and are converged to about 5%, except beside narrow peaks and in dips. Those at the Fermi level are averaged over about 0.1 eV, so beside a steep edge they take in its tail.", "The rest of the states lies in shells that aren't named, such as most elements' outer s, or in no orbital, as between the atoms. Most metals' empty p shells aren't projected on, so their neighbours' counts and shares take in part of that weight.", "The d shell of Y is wide enough to take in part of the neighbours' states, so its weight in the filled states and at the Fermi level can be too high.", "These states are calculated without spin–orbit coupling, which would split Sb 5p and Te 5p."], "caution": "The crystal's structure or ground state is in some doubt; see the notes after the results.", "values": {"filled_shells": {"Y 4d": {"electrons_per_atom": 2.3, "centre_eV": -2.0, "lower_mark_eV": -6.8, "upper_mark_eV": -0.3}, "Sb 5s": {"electrons_per_atom": 1.5, "centre_eV": -10.08, "lower_mark_eV": -10.3, "upper_mark_eV": -9.0}, "Sb 5p": {"electrons_per_atom": 3.7, "centre_eV": -3.24, "lower_mark_eV": -5.1, "upper_mark_eV": -2.4}, "Te 5s": {"electrons_per_atom": 1.6, "centre_eV": -12.84, "lower_mark_eV": -13.0, "upper_mark_eV": -11.8}, "Te 5p": {"electrons_per_atom": 4.3, "centre_eV": -4.65, "lower_mark_eV": -5.5, "upper_mark_eV": -2.9}}, "states_at_the_fermi_level_per_eV_per_atom": 0.47, "mean_states_per_eV_per_atom_in_ranges_from_the_fermi_level": {"−1.5 to 0 eV": 0.62, "−0.3 to 0 eV": 0.64, "0 to 0.3 eV": 0.38, "0 to 1.5 eV": 0.74}, "shares_at_the_fermi_level_percent": {"Y 4d": 85, "Sb 5p": 3, "Te 5p": 2, "the rest": 9}, "states_at_the_fermi_level_per_eV_per_atom_of_its_element": {"Y 4d": 0.63, "Sb 5s": 0.004, "Sb 5p": 0.071, "Te 5s": 0.005, "Te 5p": 0.061}}, "structure": {"cell": {"a": 8.997, "c": 6.191}, "sites": [["Y", "3f", 0.252, 0, 0], ["Y", "3g", 0.7473, 0, 0.5], ["Y", "4h", "1/3", "2/3", 0.2491], ["Sb", "3f", 0.6144, 0, 0], ["Te", "3g", 0.3843, 0, 0.5]], "relaxed_in": "r²SCAN+rVV10", "starting_structure": "a calculated one from the Alexandria database"}, "ground_state": {"method": "r²SCAN+rVV10", "program": "our DFT code", "energy_above_hull_meV_per_atom": 39, "magnetic_order": "antiferromagnetic"}, "notes_on_the_results": {"notes": ["Within 1.5 eV of the Fermi level the density of states, per eV and atom and averaged over about 0.1 eV, is highest (1.22) at +0.80 eV. It stays above half of that from +0.48 to +1.28 eV. Within 1.5 eV of the Fermi level it is lowest (0.026) at the lower end of that range.", "The remaining notes are on the crystal's structure and ground state.", "DFT often gives a metal weak moments that the real one lacks, so this one's may not be real."]}, "run_times": {"this_property": ["Our DFT code, r²SCAN+rVV10 single point with density of states (32 atoms, 75 k-points, 486-point k-mesh for the density of states, spin-polarised): 4.2 min on 16 vCPUs (AMD EPYC)."]}}